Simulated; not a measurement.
{"fragment": "CF3C(O)CCOH", "formula": "C4HO2F3", "face": "Rh(100)", "about": "Part of a network of reactions for the thermal atomic layer deposition of Rh on itself. The slab was cut from the crystal at rev-vdW-DF2's lattice (a = 3.811 Å), and is 7.6 Å thick, with its lowest 60% of atoms held. In rev-vdW-DF2 its surface energy is 14% above that of the lowest face that was tried, (111). In rev-vdW-DF2's tests of this slab with Cl, CO and an adatom, a finer k-mesh than the energies' moved an energy of adsorption by up to 0.01 eV (0.6%), a wider cell (where the site was the same) by 0.007 eV (0.4%), and more held layers by 0.02 eV (1.1%), where the percentages are of those energies' mean size.", "method": "Plane-wave PAW DFT. rev-vdW-DF2 made the structures and vibrations, from starts that learned potentials proposed, and r²SCAN+rVV10, optB88-vdW and RPBE are single points on those structures. optB88-vdW is close kin to rev-vdW-DF2, so their agreement shows little, and RPBE has no dispersion, so it binds large fragments too weakly. A star marks what is adsorbed. Each fragment is alone in its cell on a clean face, where a film that grows is crowded and rough. Energies are electronic, with no zero-point energy unless they say so. The slab is Rh80, with its lowest 48 atoms held, in a cell of 1.16 nm² by 25 Å, with a dipole correction. Its k-mesh is 2×2 shifted for structures and 3×3 for energies, which are extrapolated from a Gaussian smearing of 0.2 eV. Each energy had a search for lower electronic states. rev-vdW-DF2's also tested for a magnet, and the other methods have spin only where it found one. Free molecules and solids were relaxed in rev-vdW-DF2 too, in cells and meshes of their own, and each method has one cutoff for them and the slab. Atoms count as bonded within 1.22 times the sum of their covalent radii plus 0.1 Å, and hollows of different stacking aren't told apart. Wavenumbers are with the slab held still, so by the reduced mass the stretch of a bond to one of its atoms is too low, by up to about half where that atom is much the lighter.", "search": "The learned potential PET-MAD relaxed 112 starts, which were made by docking it at random sites. It then tried 96 changes to the lowest. Another learned potential relaxed 144 more starts. DFT relaxed 5 of the proposed structures.", "known_errors": ["Against 9 binding energies of H, O and small molecules on Ru, Rh and Ir, derived from measurements, the mean absolute error was 0.33 eV (29% of the mean size) in rev-vdW-DF2, 0.49 (43%) in r²SCAN+rVV10, 0.33 (29%) in optB88-vdW and 0.29 (25%) in RPBE. In rev-vdW-DF2, all of them were too strong. RPBE's error is mostly that of NH₃ and two alkanes, which it binds too weakly or not at all. In rev-vdW-DF2, 7 differences between them of over 0.2 eV (0.61 on average) were 25% off, and 100% had the right sign. So rev-vdW-DF2 missed our pass mark (0.2 eV and 25%, with differences under 50% off and 85% right in sign). Trends between faces are barely tested. No measured case had a halogen, a precursor or a large ligand, or was on Mo or a compound.", "A random 75 early fragments were searched again, about three times as hard and from another seed. In rev-vdW-DF2 that found a state over 0.1 eV lower (3% of a mean formation energy) in 6 of them, by at most 0.8 eV. The larger ones among them had had about 50 to 65 starts on PET-MAD, where later ones have 112."], "first_starts_that_became_something_else_on_PET-MAD": {"CFC(O)CCOH* + 2 F*": 1, "CF2C(O)CCOH* + F*": 1}, "adsorption_energy_eV": {"reaction": "CF3C(O)CCOH(g) → CF3C(O)CCOH*", "rev-vdW-DF2": -4.53, "r²SCAN+rVV10": -5.16, "optB88-vdW": -4.43, "RPBE": -2.83, "range": "2.33 eV, 55% of their mean size (0.73 eV without RPBE)", "signs": "agree"}, "formation_energy_eV": {"reaction": "2 H2O(g) + 4 CH4(g) + 3 HF(g) → CF3C(O)CCOH* + 11 H2(g)", "rev-vdW-DF2": 5.69, "r²SCAN+rVV10": 5.96, "optB88-vdW": 5.6, "RPBE": 8.2, "range": "2.60 eV, 41% of their mean size (0.36 eV without RPBE)", "signs": "agree"}, "desorption": {"about": "Whole, by detailed balance with an ideal gas, assuming that every collision sticks with no barrier, on 15 sites a nm². It may react sooner. The adsorbate's atoms vibrate harmonically on a rigid slab, with imaginary modes and those under 50 cm⁻¹ raised to that, which understates the entropy of what is loosely bound.", "°C": [200, 300, 400], "rev-vdW-DF2_zero_point_change_on_adsorbing_eV": 0.01, "free_energy_of_adsorption_at_10_Pa_eV": {"rev-vdW-DF2": [-2.98, -2.65, -2.33], "r²SCAN+rVV10": [-3.6, -3.28, -2.96], "optB88-vdW": [-2.87, -2.55, -2.23], "RPBE": [-1.27, -0.95, -0.63]}, "log10_rate_constant_per_s": {"rev-vdW-DF2": [-27.9, -19.5, -13.7], "r²SCAN+rVV10": [-34.6, -25.0, -18.4], "optB88-vdW": [-26.8, -18.6, -12.9], "RPBE": [-9.7, -4.5, -0.9], "range": [24.9, 20.5, 17.5], "range_without_RPBE": [7.8, 6.4, 5.5]}}, "in_rev-vdW-DF2": {"bonded": "O to 2 Rh; C to 1 Rh; C to 2 Rh (×2)", "bonds_to_the_slab_Å": {"O1–Rh(s)": [2.14, 2.25], "C2–Rh(s)": [2.17], "C3–Rh(s)": [1.99, 2.08], "C4–Rh(s)": [2.12, 2.13]}, "own_bonds_Å": {"O1–C2": 1.36, "C2–C3": 1.44, "C3–C4": 1.45, "C4–O5": 1.36, "C2–C7": 1.53, "C7–F8": 1.35, "C7–F9": 1.35, "C7–F10": 1.35}, "bader_charge_e": -0.79, "bader_charges_e": {"O1": -0.97, "C2": 0.55, "C3": -0.2, "C4": 0.42, "O5": -1.04, "C7": 1.77, "F8": -0.63, "F9": -0.63, "F10": -0.61}, "work_function_eV": {"clean": 5.37, "with_it": 5.6}, "d_band_centre_of_the_bonded_atoms_when_clean_eV": -1.69, "largest_move_of_a_slab_atom_Å": 0.12, "wavenumbers_cm-1": "47 55 67 134 151 168 204 224 298 332 345 372 427 451 494 531 562 597 641 715 767 949 1044 1077 1100 1147 1180 1253 1355 3571", "poses_and_their_eV_above_it_on_the_structures_mesh": [["O to 2 Rh; C to 1 Rh; C to 2 Rh (×2)", 0.0], ["O to 2 Rh; C to 1 Rh; C to 2 Rh (×2)", 0.41], ["C to 2 Rh (×2)", 0.48]], "structure_Å": "O1 0.00 0.00 1.66; C2 0.45 1.26 1.90; C3 -0.21 2.43 1.39; C4 -0.15 3.88 1.53; O5 -0.16 4.39 2.78; H6 -0.15 5.37 2.72; C7 1.35 1.31 3.14; F8 2.03 2.48 3.22; F9 2.25 0.30 3.15; F10 0.59 1.19 4.26; Rh(s) -1.48 -0.62 0.08; Rh(s) 1.27 -0.67 0.07; Rh(s) 1.33 2.01 0.06; Rh(s) -1.57 2.07 -0.02; Rh(s) -1.45 4.72 0.08; Rh(s) 1.19 4.70 0.09"}, "run_times": ["a search for a fragment's poses with the learned potential PET-MAD (90 atoms): 1,317 s on 16 vCPUs (Intel Xeon).", "relaxations with a learned potential, and not DFT (90 atoms): 31 s on one shared H100.", "rev-vdW-DF2 relaxation of a slab, 6 runs (80 to 90 atoms): 67 to 227 s each on 16 vCPUs (AMD EPYC, Intel Xeon).", "rev-vdW-DF2 single point on a slab, with a search for lower electronic states, 3 runs (80 to 90 atoms): 36 to 1,855 s each on 16 vCPUs (AMD EPYC, Intel Xeon).", "r²SCAN+rVV10 single point on a slab, with a search for lower electronic states, 2 runs (80 to 90 atoms): 157 to 455 s each on 16 vCPUs (AMD EPYC, Intel Xeon).", "optB88-vdW single point on a slab, with a search for lower electronic states, 2 runs (80 to 90 atoms): 61 to 129 s each on 16 vCPUs (AMD EPYC, Intel Xeon).", "RPBE single point on a slab, with a search for lower electronic states, 2 runs (80 to 90 atoms): 139 to 153 s each on 16 vCPUs (Intel Xeon).", "rev-vdW-DF2 force constants of an adsorbate by finite differences in the DFT code, 2 runs (90 atoms): 839 to 1,017 s each on 16 vCPUs (AMD EPYC, Intel Xeon)."]}